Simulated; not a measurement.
{"series": "Capture at the (0/-1) level of v_N in wurtzite GaN, alone and with a neighbouring defect", "what_changes": "the neighbour", "about": "These values are gathered from the members' own records, and the series may have further members that aren't given here. A pair of members is compared in the methods that have both. The methods disagree on it if two put it in opposite orders, each by more than any stated margin, and it's otherwise too close to tell if one is within that margin. Signs are counted likewise. A percentage is null where the mean size is within the margin. Agreement between methods doesn't show that they're right.", "quantities": [{"quantity": "the level above the valence band, in eV", "methods_and_checks": ["DFT, in supercells of 120 to 224 sites, with the screened hybrid HSE06, r²SCAN with 1/ε∞ of exact exchange (DD-r²SCAN), the middle-range hybrid HISS and plain r²SCAN. Each has its own band edges and its own curves, along the line between the two charges' minima. A small v is a vacancy. HSE06's levels passed their lab check, missing 55 measured ones, mostly in Si, Ge and GaN, by 0.13 eV on average (10% of the gap), while HISS's and r²SCAN's failed it. HSE06's differences within a host missed by 0.14 eV, nearly their own mean size, its only three in oxides were about 0.4 eV too shallow, and no gate oxide or silicon nitride was checked."], "members": [{"member": "v_Ga–v_N", "note": "Its own record has further notes.", "HSE06": 1.54, "DD-r²SCAN": 1.71, "HISS": 2.04, "r²SCAN": 0.82}, {"member": "Li_Ga–v_N", "note": "0 is never the stable charge. Its own record has further notes.", "HSE06": 1.23, "DD-r²SCAN": 1.5, "HISS": 1.7, "r²SCAN": 0.68}, {"member": "P_N–v_N", "HSE06": 2.84, "DD-r²SCAN": 3.12, "HISS": 3.3, "r²SCAN": 2.28}, {"member": "Sc_Ga–v_N", "note": "Its own record has further notes. It's outside the gap in r²SCAN.", "HSE06": 3.1, "DD-r²SCAN": 3.29, "HISS": 3.53, "r²SCAN": 2.5}, {"member": "Mn_Ga–v_N", "HSE06": 3.08, "DD-r²SCAN": 3.3, "HISS": 3.63, "r²SCAN": 2.31}, {"member": "Fe_Ga–v_N", "note": "Its own record has further notes.", "HSE06": 2.65, "DD-r²SCAN": 2.84, "HISS": 3.33, "r²SCAN": 1.7}, {"member": "As_N–v_N", "HSE06": 2.79, "DD-r²SCAN": 3.07, "HISS": 3.24, "r²SCAN": 2.23}], "agreement": {"margin": 0.03, "all methods": {"on_each_member's_sign": {"agree": 7, "disagree": 0}, "on_each_pair's_order": {"agree": 17, "disagree": 2, "too_close_to_tell": 2}}, "DD-r²SCAN against HSE06": {"on_each_member's_sign": {"agree": 7, "disagree": 0}, "on_each_pair's_order": {"agree": 20, "disagree": 0, "too_close_to_tell": 1}, "mean_difference": 0.229, "mean_absolute_difference_as_percent_of_the_mean_size": 9.3, "mean_absolute_difference_in_changes_between_members_as_percent_of_their_mean_size": 6.6}, "HISS against HSE06": {"on_each_member's_sign": {"agree": 7, "disagree": 0}, "on_each_pair's_order": {"agree": 18, "disagree": 1, "too_close_to_tell": 2}, "mean_difference": 0.506, "mean_absolute_difference_as_percent_of_the_mean_size": 20.5, "mean_absolute_difference_in_changes_between_members_as_percent_of_their_mean_size": 11.1}, "r²SCAN against HSE06": {"on_each_member's_sign": {"agree": 7, "disagree": 0}, "on_each_pair's_order": {"agree": 19, "disagree": 0, "too_close_to_tell": 2}, "mean_difference": -0.673, "mean_absolute_difference_as_percent_of_the_mean_size": 27.3, "mean_absolute_difference_in_changes_between_members_as_percent_of_their_mean_size": 20.0}}}, {"quantity": "the mean of the two charges' relaxation energies, in eV", "methods_and_checks": ["DFT, in supercells of 120 to 224 sites, with the screened hybrid HSE06, r²SCAN with 1/ε∞ of exact exchange (DD-r²SCAN), the middle-range hybrid HISS and plain r²SCAN. Each has its own band edges and its own curves, along the line between the two charges' minima. A small v is a vacancy. These missed their lab check: 20 in HSE06, mostly in GaN, were too large by 0.17 eV on average (53% of their mean), as an offset and not a factor, though changes within a host were good to 28%."], "members": [{"member": "v_Ga–v_N", "note": "Its own record has further notes.", "HSE06": 1.56, "DD-r²SCAN": 1.62, "HISS": 1.99, "r²SCAN": 1.12}, {"member": "Li_Ga–v_N", "note": "0 is never the stable charge. Its own record has further notes. r²SCAN's rests on an extended curve.", "HSE06": 0.95, "DD-r²SCAN": 0.98, "HISS": 1.08, "r²SCAN": 0.83}, {"member": "P_N–v_N", "HSE06": 0.69, "DD-r²SCAN": 0.73, "HISS": 0.8, "r²SCAN": 0.64}, {"member": "Sc_Ga–v_N", "note": "Its own record has further notes.", "HSE06": 0.62, "DD-r²SCAN": 0.64, "HISS": 0.68, "r²SCAN": 0.58}, {"member": "Mn_Ga–v_N", "HSE06": 0.71, "DD-r²SCAN": 0.73, "HISS": 0.79, "r²SCAN": 0.66}, {"member": "Fe_Ga–v_N", "note": "Its own record has further notes.", "HSE06": 0.87, "DD-r²SCAN": 0.9, "HISS": 1.03, "r²SCAN": 0.72}, {"member": "As_N–v_N", "HSE06": 0.69, "DD-r²SCAN": 0.72, "HISS": 0.79, "r²SCAN": 0.63}], "agreement": {"margin": 0.03, "all methods": {"on_each_member's_sign": {"agree": 7, "disagree": 0}, "on_each_pair's_order": {"agree": 18, "disagree": 0, "too_close_to_tell": 3}}, "DD-r²SCAN against HSE06": {"on_each_member's_sign": {"agree": 7, "disagree": 0}, "on_each_pair's_order": {"agree": 18, "disagree": 0, "too_close_to_tell": 3}, "mean_difference": 0.0329, "mean_absolute_difference_as_percent_of_the_mean_size": 3.8, "mean_absolute_difference_in_changes_between_members_as_percent_of_their_mean_size": 4.5}, "HISS against HSE06": {"on_each_member's_sign": {"agree": 7, "disagree": 0}, "on_each_pair's_order": {"agree": 18, "disagree": 0, "too_close_to_tell": 3}, "mean_difference": 0.153, "mean_absolute_difference_as_percent_of_the_mean_size": 17.6, "mean_absolute_difference_in_changes_between_members_as_percent_of_their_mean_size": 36.9}, "r²SCAN against HSE06": {"on_each_member's_sign": {"agree": 7, "disagree": 0}, "on_each_pair's_order": {"agree": 18, "disagree": 0, "too_close_to_tell": 3}, "mean_absolute_difference_as_percent_of_the_mean_size": 14.9, "mean_absolute_difference_in_changes_between_members_as_percent_of_their_mean_size": 41.8}}}, {"quantity": "the classical barrier to capturing an electron, in eV, where the level is in the gap and the curves give one under 2.5", "methods_and_checks": ["DFT, in supercells of 120 to 224 sites, with the screened hybrid HSE06, r²SCAN with 1/ε∞ of exact exchange (DD-r²SCAN), the middle-range hybrid HISS and plain r²SCAN. Each has its own band edges and its own curves, along the line between the two charges' minima. A small v is a vacancy. These missed their lab check: half of 16 in HSE06 were 0.12 to 2.3 eV where the measured activation energy is under 0.09, so a high one doesn't show that the real capture is slow."], "members": [{"member": "v_Ga–v_N", "note": "Its own record has further notes. r²SCAN's rests on an extended curve.", "r²SCAN": 0.05}, {"member": "Li_Ga–v_N", "note": "0 is never the stable charge. Its own record has further notes."}, {"member": "P_N–v_N", "HSE06": 0.04, "DD-r²SCAN": 0.01, "HISS": 0.0}, {"member": "Sc_Ga–v_N", "note": "Its own record has further notes.", "DD-r²SCAN": 0.02, "HISS": 0.01}, {"member": "Mn_Ga–v_N", "DD-r²SCAN": 0.04, "HISS": 0.04}, {"member": "Fe_Ga–v_N", "note": "Its own record has further notes.", "HSE06": 0.03, "DD-r²SCAN": 0.0, "HISS": 0.02, "r²SCAN": 0.0}, {"member": "As_N–v_N", "HSE06": 0.03, "DD-r²SCAN": 0.0, "HISS": 0.0}]}, {"quantity": "the classical barrier to capturing a hole, in eV, where the level is in the gap and the curves give one under 2.5", "methods_and_checks": ["DFT, in supercells of 120 to 224 sites, with the screened hybrid HSE06, r²SCAN with 1/ε∞ of exact exchange (DD-r²SCAN), the middle-range hybrid HISS and plain r²SCAN. Each has its own band edges and its own curves, along the line between the two charges' minima. A small v is a vacancy. These missed their lab check: half of 16 in HSE06 were 0.12 to 2.3 eV where the measured activation energy is under 0.09, so a high one doesn't show that the real capture is slow."], "members": [{"member": "v_Ga–v_N", "note": "Its own record has further notes.", "r²SCAN": 0.02}, {"member": "Li_Ga–v_N", "note": "0 is never the stable charge. Its own record has further notes. HSE06's, DD-r²SCAN's, HISS's and r²SCAN's rest on an extended curve.", "HSE06": 0.05, "r²SCAN": 0.0}, {"member": "P_N–v_N"}, {"member": "Sc_Ga–v_N", "note": "Its own record has further notes. HSE06's is over 2.5."}, {"member": "Mn_Ga–v_N"}, {"member": "Fe_Ga–v_N", "note": "Its own record has further notes. r²SCAN's rests on an extended curve."}, {"member": "As_N–v_N"}]}]}